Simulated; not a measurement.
{"formula": "GaAl3P4", "space_group": "P-43m", "property": "a dopant's or impurity's charge states, levels and formation energy", "of": {"defect": "Na on Ga's site"}, "series": ["Guests on Ga's site in GaAl3P4 (P-43m)", "Na on Ga's site in different crystals"], "results": {"r²SCAN": {"method": {"name": "r²SCAN supercell at one k-point, searched from several starting structures in PBEsol, corrected for its size, and set against HSE06's band edges", "program": "VASP 6.6.1 for the supercells and the alignment of the band edges, and our DFT code for the host's permittivities, gap in HSE06 and competing phases, with our own scripts for the search, the relaxations and the size correction", "known_error": "As it's run here, against 16 measured levels of s and p elements on a site (12 in Si or Ge), this method was 0.09 eV off on average, or 7% of the gap (34% at worst), where guessing mid-gap is 31% off. That passed our mark. It gave no value for 2 more. The tests of the method as it's run here weren't blind: the calculation, and our rules for which values count, were refined after results on those cases had been seen, though nothing was fitted to them. Localised holes have come out as much as 0.8 eV too deep, which for Zn in Ga₂O₃ was 108% of the measured depth. Formation energies were checked only for 8 interstitial 3d metals in Si, and were 0.43 eV (16%) from measured ones on average, and mostly too low.", "formation_energies": "They are VASP's, all raised by 0.01 eV, which is our DFT code's difference from it on single points at a charge of −2, each with its own elements. That is because VASP's PAW files here are lighter."}, "values": {"host_band_gap_in_HSE06_eV": 2.31, "stable_charges": [1, 0, -1, -2], "transition_levels": [{"charges": "+1/0", "above_valence_band_eV": 0.24, "below_conduction_band_eV": 2.07}, {"charges": "0/-1", "above_valence_band_eV": null, "below_conduction_band_eV": null}, {"charges": "-1/-2", "rests_on": "the carrier's orbital in the distorted cell without it, which avoids self-interaction", "above_valence_band_eV": 1.08, "below_conduction_band_eV": 1.23, "kind": "hole localised at the defect"}], "formation_energy_with_fermi_level_at_valence_band_top_eV": {"+1": 3.01, "0": 3.25, "-1": 3.93, "-2": 5.01}, "formation_energy_with_fermi_level_in_mid_gap_eV": 2.7, "growth_for_these_energies": {"favours_the_defect": "most", "chemical_potentials_from_elements_at_0_K_eV": {"Na": -0.71, "Ga": -0.74}, "in_equilibrium_with": ["solid NaP from the Materials Project", "solid GaP from the Materials Project"]}, "unpaired_electrons": {"+1": 3, "0": 2, "-1": 1, "-2": 0}}, "bader_charges": {"method": "Bader's partition of r²SCAN's density in our DFT code, on VASP's structures and spins, in units of e. They are usually much smaller than formal charges.", "by_the_cell's_charge": {"+1": {"guest": 0.79, "atom_that_it_replaces": 0.93, "nearest_neighbours": [{"element": "P", "count": 4, "mean_charge": -1.8, "in_the_perfect_crystal": -1.89}]}, "0": {"guest": 0.79, "atom_that_it_replaces": 0.93, "nearest_neighbours": [{"element": "P", "count": 4, "mean_charge": -1.93, "in_the_perfect_crystal": -1.89}]}, "−2": {"guest": 0.79, "atom_that_it_replaces": 0.93, "nearest_neighbours": [{"element": "P", "count": 4, "mean_charge": -2.18, "in_the_perfect_crystal": -1.89}]}}}, "second_code": {"method": "Our DFT code repeated the stable states in r²SCAN as single points on VASP's structures and spins, with its own PAW files and its own energies of the elements. It then searched each for a lower electronic state, with the spin free and the atoms held. The structures, the band edges, any change in a larger supercell and any hydrogen-like estimate are taken from the first calculation, so those aren't checked. For a localised carrier only the closed shell at its structure was repeated, since its energy is taken from that.", "levels_above_valence_band": {"(+1/0)": {"VASP_eV": 0.24, "dft_eV": 0.23, "difference_as_percent_of_the_gap": -0.6}, "(−1/−2)": {"VASP_eV": 1.08, "dft_eV": 1.07, "difference_as_percent_of_the_gap": -0.5}}, "formation_energy_from_the_elements_in_mid_gap": {"VASP_eV": 2.72, "dft_eV": 2.73, "difference_as_percent": 0.5}, "search_by_charge": {"+1": "It found no state more than 0.05 eV lower.", "0": "It found no state more than 0.05 eV lower.", "−2": "It found no state more than 0.05 eV lower."}}}, "HSE06": {"method": {"name": "HSE06 supercell at one k-point, with the atoms relaxed from where r²SCAN left them after a search in PBEsol, and corrected for its size", "program": "Our DFT code, after the semilocal runs in VASP 6.6.1, with our own scripts for the search, the relaxations and the size correction", "known_error": "As it's run here, against 18 measured levels of s and p elements on a site (13 in Si or Ge), this method was 0.08 eV off on average, or 9% of the gap (36% at worst), and mostly too high, where guessing mid-gap is 32% off. That passed our mark. The tests of the method as it's run here weren't blind: the calculation, and our rules for which values count, were refined after results on those cases had been seen, though nothing was fitted to them. It usually binds a localised hole less deeply than the study in r²SCAN does."}, "values": {"host_band_gap_eV": 2.31, "stable_charges": [1, 0, -1, -2], "transition_levels": [{"charges": "+1/0", "above_valence_band_eV": 0.13, "below_conduction_band_eV": 2.17}, {"charges": "0/-1", "above_valence_band_eV": 0.62, "below_conduction_band_eV": 1.69}, {"charges": "-1/-2", "above_valence_band_eV": 0.97, "below_conduction_band_eV": 1.34}], "capture_of_a_carrier": {"charge_before": -1, "captures": "electron", "zero_phonon_line_eV": 1.34, "relaxation_energy_eV": 0.33, "mean_phonon_energy_meV": 38, "huang_rhys_factor": 8.6, "classical_barrier_to_nonradiative_capture_eV": 0.79, "emission_peak_if_radiative_eV": 1.01, "emission_width_at_300_K_eV": 0.33}}}, "DD-RSH-CAM": {"method": {"name": "DD-RSH-CAM supercell at one k-point, with the atoms relaxed from where r²SCAN left them after a search in PBEsol, and corrected for its size", "program": "Our DFT code, after the semilocal runs in VASP 6.6.1, with our own scripts for the search, the relaxations and the size correction", "known_error": "As it's run here, against 16 measured levels of s and p elements on a site (13 in Si or Ge), this method was 0.10 eV off on average, or 10% of the gap (42% at worst), and mostly too high, where guessing mid-gap is 31% off. That passed our mark. It gave no value for 2 more. The tests of the method as it's run here weren't blind: the calculation, and our rules for which values count, were refined after results on those cases had been seen, though nothing was fitted to them. Localised holes have come out over 1 eV too deep, which for Li in MgO is over 150% of the measured depth."}, "values": {"host_band_gap_eV": 2.46, "stable_charges": [1, 0, -1, -2], "transition_levels": [{"charges": "+1/0", "below_conduction_band_eV": 2.2}, {"charges": "0/-1", "above_valence_band_eV": 0.74, "below_conduction_band_eV": 1.72}, {"charges": "-1/-2", "above_valence_band_eV": 1.09, "below_conduction_band_eV": 1.37}]}}}, "formation_energy_from_the_elements_in_mid_gap": {"about": "The guest comes from its element at 0 K, and any atom that it replaces returns to its own, so no compound limits their chemical potentials. The Fermi level is in the middle of HSE06's gap, and each method has its own lowest charge there. The elements have r²SCAN's structures and magnetic orders in each method, but for weak moments and moves worth under 0.05 eV, and any change that r²SCAN found in a larger supercell is added in each. Unless it's noted otherwise, the r²SCAN and rev-vdW-DF2 values are VASP's, shifted by our DFT code's difference from it on single points in r²SCAN. The HSE06 value comes from the same code and supercells as its levels, with no dispersion forces. The rev-vdW-DF2 value comes from single points in VASP on r²SCAN's structures and spins, at each charge within 0.5 eV of the lowest in r²SCAN. HSE06's and rev-vdW-DF2's formation energies haven't been checked against measurements.", "r²SCAN": {"program": "VASP, shifted towards our DFT code", "charge": -2, "energy_eV": 2.73}, "HSE06": {"program": "our DFT code", "charge": -2, "energy_eV": 2.93, "by_charge_with_fermi_level_at_valence_band_top_eV": {"+1": 3.51, "0": 3.65, "−1": 4.27, "−2": 5.23}}, "rev-vdW-DF2": {"program": "VASP, shifted towards our DFT code", "charge": -2, "energy_eV": 2.66}, "agreement": {"on_the_sign": "they agree", "spread_eV": 0.27, "spread_as_percent_of_the_mean_size": 10}}, "explaining_quantities": {"about": "These are for the first supercell, and the charges that came out stable, except those whose energy is only an estimate. Each functional relaxes from the last one's structure, and stops once it's predicted to gain under 8 meV more (16 in r²SCAN, after its first step), so distances may be a few hundredths of an Å off its own minimum, or still the last one's. One k-point can split bonds that should be equal, by as much as 6% for a soft centre in a narrow gap, and so a splitting of that size doesn't show a real distortion. A guest's move off its site may be false too. Orbitals are Kohn–Sham ones at the supercell's one k-point, which misses the band edges, and count from that functional's own valence-band top with no correction for the cell's charge, so they aren't transition levels. The nearest atoms needn't all be bonded.", "host_band_edges_on_r²SCAN's_structure_with_the_mean_potentials_aligned": {"r²SCAN": {"valence_band_top_eV": 0.0, "conduction_band_bottom_eV": 1.94}, "HSE06": {"conduction_band_bottom_eV": 2.02}}, "host_static_permittivity_in_r²SCAN_principal_values": [10.0, 10.0, 10.0], "r²SCAN": {"moments_and_shares": "within VASP's atomic spheres", "nearest_atoms_of_the_replaced_atom_Å": {"P": [2.37, 2.37, 2.37, 2.37]}, "by_charge": {"+1": {"no_atom_moved_in_this_functional": true, "nearest_atoms_Å": {"P": [2.69, 2.69, 2.69, 2.7]}, "guest_off_its_site_Å": 0.12, "largest_move_of_a_host_atom_Å": 0.43, "the_cell's_moment_μB": 3, "moment_on_the_guest_μB": 0.02, "highest_filled_orbital": {"eV": -0.42, "percent_on_the_guest": 1}, "lowest_empty_orbital": {"eV": 0.19, "percent_on_the_guest": 2}}, "0": {"nearest_atoms_Å": {"P": [2.63, 2.64, 2.69, 2.69]}, "guest_off_its_site_Å": 0.11, "largest_move_of_a_host_atom_Å": 0.38, "the_cell's_moment_μB": 2, "moment_on_the_guest_μB": 0.02, "highest_filled_orbital": {"eV": 0.09, "percent_on_the_guest": 2}, "lowest_empty_orbital": {"eV": 0.41, "percent_on_the_guest": 2}}, "-1": {"nearest_atoms_Å": {"P": [2.63, 2.63, 2.64, 2.67]}, "guest_off_its_site_Å": 0.23, "largest_move_of_a_host_atom_Å": 0.52, "percent_of_the_trapped_carrier_on_the_guest": 3}, "-2": {"nearest_atoms_Å": {"P": [2.59, 2.59, 2.59, 2.6]}, "guest_off_its_site_Å": 0.01, "largest_move_of_a_host_atom_Å": 0.23, "the_cell's_moment_μB": 0, "highest_filled_orbital": {"eV": 0.32, "percent_on_the_guest": 3}, "lowest_empty_orbital": {"eV": 2.49, "percent_on_the_guest": 0}}}}, "HSE06": {"moments_and_shares": "Hirshfeld's and Voronoi's, in our DFT code", "nearest_atoms_of_the_replaced_atom_Å": {"P": [2.37, 2.37, 2.37, 2.37]}, "by_charge": {"+1": {"nearest_atoms_Å": {"P": [2.7, 2.7, 2.7, 2.72]}, "guest_off_its_site_Å": 0.1, "largest_move_of_a_host_atom_Å": 0.42, "the_cell's_moment_μB": 3, "moment_on_the_guest_μB": 0.12, "highest_filled_orbital": {"eV": -0.35, "percent_on_the_guest": 14}, "lowest_empty_orbital": {"eV": 0.63, "percent_on_the_guest": 6}}, "0": {"nearest_atoms_Å": {"P": [2.62, 2.62, 2.72, 2.72]}, "guest_off_its_site_Å": 0.23, "largest_move_of_a_host_atom_Å": 0.47, "the_cell's_moment_μB": 2, "moment_on_the_guest_μB": 0.09, "highest_filled_orbital": {"eV": 0.0, "percent_on_the_guest": 6}, "lowest_empty_orbital": {"eV": 0.89, "percent_on_the_guest": 7}}, "-1": {"nearest_atoms_Å": {"P": [2.59, 2.59, 2.6, 2.7]}, "guest_off_its_site_Å": 0.18, "largest_move_of_a_host_atom_Å": 0.51, "the_cell's_moment_μB": 1, "moment_on_the_guest_μB": 0.04, "highest_filled_orbital": {"eV": 0.12, "percent_on_the_guest": 6}, "lowest_empty_orbital": {"eV": 0.91, "percent_on_the_guest": 7}}, "-2": {"nearest_atoms_Å": {"P": [2.59, 2.59, 2.59, 2.59]}, "guest_off_its_site_Å": 0.02, "largest_move_of_a_host_atom_Å": 0.23, "the_cell's_moment_μB": 0, "highest_filled_orbital": {"eV": 0.24, "percent_on_the_guest": 6}, "lowest_empty_orbital": {"eV": 2.88, "percent_on_the_guest": 1}}}}, "DD-RSH-CAM": {"moments_and_shares": "Hirshfeld's and Voronoi's, in our DFT code", "nearest_atoms_of_the_replaced_atom_Å": {"P": [2.38, 2.38, 2.38, 2.38]}, "by_charge": {"+1": {"nearest_atoms_Å": {"P": [2.69, 2.69, 2.7, 2.71]}, "guest_off_its_site_Å": 0.11, "largest_move_of_a_host_atom_Å": 0.41, "the_cell's_moment_μB": 3, "moment_on_the_guest_μB": 0.12, "highest_filled_orbital": {"eV": -0.37, "percent_on_the_guest": 14}, "lowest_empty_orbital": {"eV": 0.85, "percent_on_the_guest": 6}}, "0": {"nearest_atoms_Å": {"P": [2.61, 2.61, 2.69, 2.7]}, "guest_off_its_site_Å": 0.22, "largest_move_of_a_host_atom_Å": 0.43, "the_cell's_moment_μB": 2, "moment_on_the_guest_μB": 0.09, "highest_filled_orbital": {"eV": 0.03, "percent_on_the_guest": 6}, "lowest_empty_orbital": {"eV": 1.08, "percent_on_the_guest": 7}}, "-1": {"nearest_atoms_Å": {"P": [2.6, 2.6, 2.61, 2.69]}, "guest_off_its_site_Å": 0.21, "largest_move_of_a_host_atom_Å": 0.52, "the_cell's_moment_μB": 1, "moment_on_the_guest_μB": 0.05, "highest_filled_orbital": {"eV": 0.16, "percent_on_the_guest": 6}, "lowest_empty_orbital": {"eV": 1.14, "percent_on_the_guest": 7}}, "-2": {"nearest_atoms_Å": {"P": [2.58, 2.58, 2.58, 2.58]}, "guest_off_its_site_Å": 0.02, "largest_move_of_a_host_atom_Å": 0.21, "the_cell's_moment_μB": 0, "highest_filled_orbital": {"percent_on_the_guest": 6}, "lowest_empty_orbital": {"eV": 3.06, "percent_on_the_guest": 1}}}}}, "structure": {"host": {"relaxed_in": "r²SCAN", "relaxed_by": "our DFT code", "cell": {"a": 5.473}, "sites": [["Ga", "1a", 0, 0, 0], ["Al", "3c", 0, 0.5, 0.5], ["P", "4e", 0.2502, 0.2502, 0.2502]], "starting_structure": "an ordered model of a disordered alloy, made by putting other elements into a structure from the Materials Project or the Crystallography Open Database and relaxing it with the learned potential PET-OMat"}, "defect_in_r²SCAN": {"supercell_vectors_Å": [[-5.473, -5.473, 5.473], [-5.473, 5.473, 5.473], [-5.473, 0.0, -10.945]], "the_16_nearest_atoms_from_the_guest_by_charge_Å": {"+1": [["P", -1.51, -1.6, 1.54], ["P", -1.45, 1.58, -1.62], ["P", 1.63, 1.56, 1.46], ["P", 1.61, -1.49, -1.58], ["Al", -2.7, 0.05, 2.72], ["Al", -2.69, -2.76, -0.1], ["Al", 0.15, -2.76, 2.72], ["Al", -2.68, 2.81, -0.05], ["Al", 0.09, 2.81, 2.7], ["Al", -2.67, 0.02, -2.85], ["Al", 0.07, -2.73, -2.83], ["Al", 2.87, 0.01, 2.7], ["Al", 2.87, -2.74, -0.05], ["Al", 0.12, 2.81, -2.84], ["Al", 2.86, 0.05, -2.82], ["Al", 2.88, 2.81, -0.08]], "0": [["P", -1.49, -1.58, 1.48], ["P", 1.49, -1.59, -1.49], ["P", 1.59, 1.48, 1.59], ["P", -1.6, 1.48, -1.59], ["Al", 0.03, 2.67, -2.78], ["Al", -0.04, 2.67, 2.79], ["Al", 2.79, 2.67, -0.03], ["Al", -2.8, 2.67, 0.04], ["Al", -2.76, -0.13, 2.75], ["Al", 2.76, -0.13, -2.75], ["Al", 2.78, -0.15, 2.78], ["Al", -2.78, -0.15, -2.78], ["Al", 0.01, -2.86, -2.74], ["Al", -0.02, -2.86, 2.74], ["Al", 2.75, -2.86, -0.02], ["Al", -2.75, -2.86, 0.03]], "-1": [["P", 1.58, -1.61, -1.35], ["P", 1.58, 1.35, 1.61], ["P", -1.36, -1.6, 1.59], ["P", -1.56, 1.53, -1.53], ["Al", 0.19, 2.65, -2.63], ["Al", -2.68, -0.19, -2.65], ["Al", -2.68, 2.66, 0.2], ["Al", 2.88, -0.18, -2.58], ["Al", 2.88, 2.61, 0.19], ["Al", -2.6, -0.17, 2.9], ["Al", 0.15, -2.9, -2.6], ["Al", 0.17, 2.62, 2.9], ["Al", -2.62, -2.9, 0.18], ["Al", 2.84, -0.1, 2.87], ["Al", 2.85, -2.88, 0.11], ["Al", 0.08, -2.88, 2.88]], "-2": [["P", 1.5, 1.49, 1.5], ["P", 1.48, -1.53, -1.49], ["P", -1.48, -1.53, 1.48], ["P", -1.5, 1.49, -1.51], ["Al", -2.74, -0.06, 2.73], ["Al", 2.74, -0.06, -2.73], ["Al", 0.03, 2.74, 2.74], ["Al", -2.75, 2.74, -0.04], ["Al", 2.75, 2.74, 0.03], ["Al", -0.03, 2.74, -2.75], ["Al", 2.74, 0.02, 2.75], ["Al", -2.75, 0.02, -2.76], ["Al", 2.75, -2.78, -0.05], ["Al", -2.75, -2.78, 0.04], ["Al", -0.04, -2.78, 2.75], ["Al", 0.04, -2.78, -2.76]]}}}, "notes": {"on all the methods": ["Charges from +2 to −2 were calculated, in a supercell of 48 atoms whose images lie 9.5 Å apart. There, at one mean-value k-point, away from Γ, VASP relaxed 39 defect structures with PBEsol, and then, with r²SCAN, the best at each charge that the defect held. A relaxation stops, often at its first step in the second functional, once it is predicted to gain under 4 meV more in the first or 8 meV in the second (16 after its first step), and that gain is counted. One that runs out of steps may have up to 50 meV left. The size correction (after Kumagai and Oba) uses a static permittivity of 10.0. Of the structures in PBEsol, 24 began from random distortions, at charges of +1, 0, −1 and −2. Where PBEsol left other forms near the best there, the lowest few were relaxed in r²SCAN too. That stage found no clearly lower state that is counted.", "With r²SCAN, VASP also ran the states that are stable or nearly so in a larger supercell, of 96 atoms whose images lie 13.4 Å apart, but at a charge of +1, a carrier that was held in the first cell didn't stay localised there by our test, which can be too strict. So they all keep the first cell's energies, of which that state's is less sure than usual.", "Only the nearest neighbours are listed, so longer bonds may be left out.", "Every value leaves out spin–orbit coupling, which in r²SCAN narrows the host's gap by 0.02 eV (1%).", "The host was relaxed with its symmetry kept. On a coarser k-mesh that both codes took, VASP's gap with the supercell's PAW files differs from our DFT code's in HSE06 by +0.003 eV (+0.1%), and in DD-RSH-CAM by +0.009 eV (+0.4%).", "DD-RSH-CAM's share of exact exchange comes from the electronic permittivity in r²SCAN, and wasn't made self-consistent. Fitted to the screening in the random-phase approximation on r²SCAN's bands, its inverse range is 1.24 Å⁻¹.", "The search can still miss a lower structure. In 91 settled defects of a random sample, twelve further random starting structures at each charge that they held lowered the least energy at some Fermi level by over 0.1 eV in 11, in r²SCAN's first supercell. The median of those falls was 0.4 eV (17% of the gap), and the largest 1.9 eV. Counting unstable charges too, 27 of 424 states fell by over 0.1 eV. This record's values include no such further random structures.", "To scale any error here, 0.1 eV is 4.3% of this crystal's gap in HSE06. The tests and other runs of ours that the methods' notes cite mostly used earlier builds of the programs."], "on r²SCAN": ["Aligned by the mean electrostatic potential, HSE06's valence-band top lies 0.29 eV below r²SCAN's, and its conduction-band bottom 0.08 eV above r²SCAN's, whose gap is 1.94 eV with the supercell's settings. Unless it is said below, a deep level stays put while those edges move, so its depth changes by that edge's shift.", "The level (0/−1) isn't settled, since if the localised hole comes out too deep, it comes out too near the valence band. The crossing (0/−2) doesn't depend on that, and lies 0.88 eV above the valence-band top. At the level (−1/−2) the hole is localised on a single P (one with 3 Al and 1 Na neighbours). Its energy is taken from the orbital that it empties, in the distorted cell with that orbital filled, since r²SCAN would spread it out, and moves with the valence-band top from r²SCAN to HSE06. In our tests holes that spread this far over their neighbours came out 0.2 to 0.3 eV too deep in a cell of the usual size.", "At a charge of −2, it has 4 P at 2.59 Å, where Ga had 4 P at 2.37 Å. At a charge of 0, with two unpaired electrons and 51% of the atoms' spin on two P, it has 4 P at 2.63 to 2.69 Å, where Ga had 4 P at 2.37 Å. At a charge of +1, with three unpaired electrons and 64% of the atoms' spin on four P, it has 4 P at 2.69 Å, where Ga had 4 P at 2.37 Å. At a charge of −1 the defect has the localised hole. 53% of its orbital is on one P. The P's 3 bonds to Al, of 2.30 Å, lengthen by 0.05 Å, and its bond to Na, of 2.60 Å, lengthens by 0.07 Å. The P moves 0.24 Å relative to those neighbours.", "These energies put the crystal 3 meV per atom above its competing phases of other formulas, which is within the functional's error, so it is taken as level with them, which narrows the chemical potentials' range or fixes them.", "The following capture's numbers are only for information, and aren't settled, since the carrier is loosely trapped, and in an earlier test in GaN such a one's emission came out 0.8 eV too low, or 23% of its gap. At a charge of −1 the defect can capture an electron from the conduction-band bottom, which frees 1.23 eV. The atoms then move, by 2.4 amu^½ Å in mass-weighted distance, and give 0.26 eV to phonons, so the emission peaks at 0.96 eV. By the forces that set off that motion, the phonons' mean energy is 35 meV, and so the Huang–Rhys factor is 7.6. That makes the band 0.23 eV wide at half its height in the cold, and 0.29 eV at 300 K. The two states' parabolas cross 0.87 eV up, which is the classical barrier to capture without light. Any error in HSE06's gap passes into these energies.", "These numbers aren't settled, and are only for information. Counted from the valence-band top, the runs put the level (0/−1) at 0.68 eV.", "The level (+1/0) lies inside r²SCAN's own valence band, and would leave the gap if it moved with that edge to HSE06's. The charge −1 is stable by only 0.20 eV, which is within this method's error, so it may not be stable at all.", "The chemical potentials rest on energies at 0 K in r²SCAN, by our DFT code, of the elements, the host and any competing phases, each relaxed within its symmetry and searched for lower magnetic states in small cells. Those phases were picked from lists of known and predicted crystals by earlier calculations and learned potentials' estimates, so one may have been missed. Unmeasured cells that seem to be only the host with a little of the guest weren't counted.", "The formation energy depends only on the difference between the two chemical potentials, and other pairs may give the same."], "on HSE06": ["Our DFT code then relaxed the perfect cell and five of the defect's structures in HSE06, on the same lattice. The perfect cell's atoms hardly moved. The valence-band top and the gap of 2.31 eV are HSE06's by our DFT code for the crystal's own cell, whose atoms were relaxed likewise, but on a k-mesh and with its symmetry kept. That hardly changed the gap.", "At each structure's end our DFT code searched for a lower electronic state, with the net spin free. The atoms were held in that search, so it can miss a state that is lower only once they have moved. For the states that count it found none more than 0.03 eV lower.", "As the Fermi level rises through the gap, the defect's charge goes from +1 to 0, then −1, then −2. (+1/0) lies 0.13 eV above the valence-band top and 2.17 eV below the conduction-band bottom. (0/−1) lies 0.62 eV above the valence-band top and 1.69 eV below the conduction-band bottom. (−1/−2) lies 0.97 eV above the valence-band top and 1.34 eV below the conduction-band bottom.", "Counting from the valence-band top, the study from r²SCAN's energies, in the same gap, has (+1/0) at 0.24 eV; (0/−1) unsettled at 0.68 eV; (−1/−2) at 1.08 eV. That study's energy at a charge of −1 isn't plain r²SCAN's, whose self-interaction tends to spread a carrier. The trapped hole's energy is taken from its orbital, as calculated in the same structure without that carrier.", "At a charge of −2, it has 4 P at 2.59 Å, where Ga had 4 P at 2.37 Å. At a charge of −1, with one unpaired electron and 56% of the atoms' spin on one P, it has 4 P at 2.59 to 2.70 Å, where Ga had 4 P at 2.37 Å. At a charge of 0, with two unpaired electrons and 55% of the atoms' spin on two P, it has 4 P at 2.62 to 2.72 Å, where Ga had 4 P at 2.37 Å. At a charge of +1, with three unpaired electrons and 62% of the atoms' spin on four P, it has 4 P at 2.71 Å, where Ga had 4 P at 2.37 Å.", "The defect's own relaxation in HSE06 gained 0.01 eV at +1, 0.03 eV at 0, 0.10 eV at −1 and 0.00 eV at −2. With self-interaction taken out, the study in r²SCAN traps a hole 1.08 eV from the valence-band top, at a charge of −1. Methods can differ by half an eV or more on such a carrier, even on one structure.", "At a charge of −1 the defect can capture an electron from the conduction-band bottom, which frees 1.34 eV. The atoms then move, by 2.4 amu^½ Å in mass-weighted distance, and give 0.33 eV to phonons, so the emission peaks at 1.01 eV. Of that relaxation, 0.06 eV is the correction for the cell's size, mostly for the ions' polarisation beyond it. The motion and its forces are only those within the cell. By the forces that set off that motion, the phonons' mean energy is 38 meV, and so the Huang–Rhys factor is 8.6. That makes the band 0.26 eV wide at half its height in the cold, and 0.33 eV at 300 K. The two states' parabolas cross 0.79 eV up, which is the classical barrier to capture without light. Any error in HSE06's gap passes into these energies. Stiff modes rule the phonons' mean energy, so the Huang–Rhys factor is a lower bound. This hybrid's light, as it's calculated here, wasn't checked against measurement.", "The search can miss holes that are trapped on separate anions, and the hybrid was given a further start for them only where its notes say so, on one choice of atoms. So a state with several holes may lie lower than any here, by some tenths of an eV or more, which would move or add levels on the valence band's side."], "on DD-RSH-CAM": ["Our DFT code then relaxed the perfect cell and five of the defect's structures in DD-RSH-CAM, on the same lattice. The perfect cell's atoms moved by up to 0.01 Å, which gained 0.01 eV, and the defect's structures were given the same moves beforehand. The valence-band top and the gap of 2.46 eV are DD-RSH-CAM's by our DFT code for the crystal's own cell, whose atoms were relaxed likewise, but on a k-mesh and with its symmetry kept. That widened the gap by 0.01 eV. DD-RSH-CAM's share of exact exchange falls from 100% at short range to 13% at long range, which is the inverse of the crystal's electronic permittivity, and is half way between at 0.4 Å.", "At each structure's end our DFT code searched for a lower electronic state, with the net spin free. The atoms were held in that search, so it can miss a state that is lower only once they have moved. For the states that count it found none more than 0.03 eV lower.", "Counting from the valence-band top, the study from r²SCAN's energies, in HSE06's gap of 2.3 eV, has (+1/0) at 0.24 eV; (0/−1) unsettled at 0.68 eV; (−1/−2) at 1.08 eV. That puts (+1/0) 2.07 eV and (−1/−2) 1.23 eV below HSE06's conduction-band bottom. That study's energy at a charge of −1 isn't plain r²SCAN's, whose self-interaction tends to spread a carrier. The trapped hole's energy is taken from its orbital, as calculated in the same structure without that carrier.", "At a charge of −2, it has 4 P at 2.58 Å, where Ga had 4 P at 2.38 Å. At a charge of −1, with one unpaired electron and 55% of the atoms' spin on one P, it has 4 P at 2.60 to 2.69 Å, where Ga had 4 P at 2.38 Å. At a charge of 0, with two unpaired electrons and 54% of the atoms' spin on two P, it has 4 P at 2.61 to 2.70 Å, where Ga had 4 P at 2.38 Å. At a charge of +1, with three unpaired electrons and 62% of the atoms' spin on four P, it has 4 P at 2.70 Å, where Ga had 4 P at 2.38 Å.", "The defect's own relaxation in DD-RSH-CAM gained 0.01 eV at +1, 0.04 eV at 0, 0.09 eV at −1 and 0.01 eV at −2. With self-interaction taken out, the study in r²SCAN traps a hole 1.08 eV from the valence-band top, at a charge of −1. Methods can differ by half an eV or more on such a carrier, even on one structure.", "Of that relaxation, 0.06 eV is the correction for the cell's size, mostly for the ions' polarisation beyond it. The motion and its forces are only those within the cell. By the forces that set off that motion, the phonons' mean energy is 37 meV, and so the Huang–Rhys factor is 9.2. That makes the band 0.26 eV wide at half its height in the cold, and 0.34 eV at 300 K. The two states' parabolas cross 0.79 eV up, which is the classical barrier to capture without light. Any error in DD-RSH-CAM's gap passes into these energies. Stiff modes rule the phonons' mean energy, so the Huang–Rhys factor is a lower bound. This hybrid's light, as it's calculated here, wasn't checked against measurement.", "The search can miss holes that are trapped on separate anions, and the hybrid was given a further start for them only where its notes say so, on one choice of atoms. So a state with several holes may lie lower than any here, by some tenths of an eV or more, which would move or add levels on the valence band's side."]}, "run_times": ["HSE06 single point, with a search for lower states, in our DFT code, 2 runs (48 atoms): 42 to 61 s each on 8 vCPUs (AMD EPYC).", "HSE06 relaxation, with a search for lower states, in our DFT code, 6 runs (48 atoms): 26 to 719 s each on 8 vCPUs (AMD EPYC, Intel Xeon).", "HSE06 band edges of the host in our DFT code (8 atoms): 6 s on 16 vCPUs (AMD EPYC).", "HSE06 relaxation of the host's own cell in our DFT code (8 atoms): 13 s on 8 vCPUs (AMD EPYC).", "HSE06 band edges of the host in our DFT code (8 atoms): 11 s on 8 vCPUs (AMD EPYC).", "DD-RSH-CAM single point, with a search for lower states, in our DFT code, 2 runs (48 atoms): 46 to 70 s each on 8 vCPUs (AMD EPYC).", "DD-RSH-CAM relaxation, with a search for lower states, in our DFT code, 6 runs (48 atoms): 40 to 1,575 s each on 8 vCPUs (AMD EPYC, Intel Xeon).", "DD-RSH-CAM band edges of the host in our DFT code (8 atoms): 5 s on 16 vCPUs (AMD EPYC).", "DD-RSH-CAM relaxation of the host's own cell in our DFT code (8 atoms): 17 s on 8 vCPUs (AMD EPYC).", "DD-RSH-CAM band edges of the host in our DFT code (8 atoms): 25 s on 8 vCPUs (Intel Xeon).", "HSE06 single point of a reference in our DFT code, 2 runs (1 to 4 atoms): 14 to 23 s each on 8 vCPUs (AMD EPYC).", "r²SCAN single point, with a search for lower states, in our DFT code, 5 runs (48 atoms): 26 to 141 s each on 8 vCPUs (AMD EPYC, Intel Xeon).", "r²SCAN single point of a reference in our DFT code, 2 runs (1 to 4 atoms): 6 s each on 8 vCPUs (AMD EPYC)."]}